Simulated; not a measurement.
{"formula": "MgP6N12H4", "space_group": "Cmce", "property": "Bader charges", "method": {"name": "r²SCAN, with Bader's analysis of the density", "program": "our DFT code", "known_error": "In our tests on over 100 crystals, our DFT code's and VASP's mean charges of an element differed by 0.01 e in the median, and by about 0.3 e at most, in perchlorates, where our DFT code's match a calculation with all the electrons."}, "notes": ["Sites are numbered by element in the order of the structure's list, and are given only where an element's atoms differ by 0.05 e or more.", "A Bader charge is not an oxidation state: in a salt it's usually smaller, and in an alloy it also counts how the atoms share the space.", "Our own script averages the atoms' charges, and gives any maximum of the density on a bond between two like atoms of a non-metal or metalloid to those atoms.", "The remaining notes are on the crystal's structure and ground state.", "The gap in r²SCAN is typically 20 to 30% too narrow, by our tests."], "structure": {"cell": {"a": 8.441, "b": 4.838, "c": 21.483}, "sites": [["Mg", "4a", 0, 0, 0], ["P", "8f", 0, 0.0965, 0.2889], ["P", "16g", 0.1646, 0.0041, 0.413], ["N", "8f", 0, 0.0772, 0.774], ["N", "8f", 0, 0.13, 0.4377], ["N", "16g", 0.1525, 0.0212, 0.3343], ["N", "16g", 0.1844, 0.1844, 0.0658], ["H", "16g", 0.2398, 0.0154, 0.1872]], "relaxed_in": "r²SCAN", "starting_structure": "a calculated one from the Materials Project"}, "values": {"mean_charges_e": {"Mg": 1.76, "P": 3.66, "N": -2.13, "H": 0.46}, "charges_of_unlike_sites_e": {"N1": -2.19, "N2": -2.24, "N3": -1.95, "N4": -2.22}, "mean_basin_volumes_Å3": {"Mg": 5.3, "P": 3.3, "N": 15.2, "H": 2.8}}, "ground_state": {"method": "r²SCAN", "program": "our DFT code", "energy_above_hull_meV_per_atom": 0, "magnetic_order": "none"}, "run_times": {"this_property": ["Our DFT code, r²SCAN single point with Bader charges (46 atoms, 96 k-points): 30 s on 16 vCPUs (AMD EPYC)."]}}